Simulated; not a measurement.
{"formula": "Hf2V3Fe", "space_group": "P6_3/mmc", "property": "magnetocrystalline anisotropy and orbital moments", "method": {"name": "r²SCAN with spin–orbit coupling, in the projected form, by second variation, summed by tetrahedra, without the spins' canting", "program": "dft", "known_error": "On 20 ferromagnetic metals in our tests, given their measured structures and orders, it had the measured easy direction for 16 and the anisotropy constant within a factor of two for 10, but another order can reverse its sign. r²SCAN has no unique form for spins that can tilt. On 60 random magnets with small cells, in the DFT code but with smearing, older PAW data and coarser k-meshes, the spin–orbit part in its multicollinear form, which we trust less, differed from the projected form's by a median of 21%, and had the other sign for 6."}, "notes": ["With so heavy an element, second variation can be a third off a self-consistent result.", "The anisotropy is for 0 K, and includes the dipolar energy. We haven't tested the orbital moments against measurements.", "The remaining notes are on the crystal's structure and ground state.", "r²SCAN puts the magnetic metals Cr, Fe and Co too low in energy beside many of their compounds, so one that has been made can seem unstable, most of all where that element is among its competing phases.", "r²SCAN can give a metal moments that are too large, or that the real one lacks, and can choose the wrong order."], "caution": "The crystal's structure or ground state is in some doubt; see the notes after the results.", "values": {"anisotropy_constant_MJ_per_m3": -3.6, "anisotropy_energy_meV_per_magnetic_atom": -0.53, "easy_plane_at_right_angles_to": "c", "direction_is_clear_of_the_k_point_error": true, "orbital_moments_μB": {"spins along c": {"V": -0.017, "Fe": 0.054}, "spins along [120]": {"V": -0.039, "Fe": 0.033}}}, "structure": {"cell": {"a": 5.209, "c": 8.038}, "sites": [["Hf", "4f", "1/3", "2/3", 0.0594], ["V", "6h", 0.8322, 0.6644, 0.25], ["Fe", "2a", 0, 0, 0]], "relaxed_in": "r²SCAN", "starting_structure": "a guess, made by putting other elements into another crystal's structure, and relaxing or resizing it with learned potentials"}, "ground_state": {"method": "r²SCAN", "program": "dft", "energy_above_hull_meV_per_atom": 7, "magnetic_order": "antiferromagnetic", "kind_of_order_is_decided_in_this_method": false}, "notes_on_the_results": {"notes": ["In the calculated order, spins are opposed in all of the Fe–V pairs at 2.52 Å and in 2/3 of the V–V pairs at 2.59 Å. The real crystal's pattern can be another.", "Spin–orbit coupling is added to the collinear state by second variation. In r²SCAN the spin moments within atomic spheres are V ±0.66, Fe ±1.80 μB. The magnetic atoms are taken to be those of V and Fe.", "The spins lie in the plane at right angles to c. Along c they cost 0.53 meV per magnetic atom more, so K = −3.60 MJ/m³, to within about 0.05 from the k-points and how they are summed. The order has less symmetry than the crystal, and this is for the domain whose spins are reversed by the shortest step along [110] and kept by that along a.", "In meV per magnetic atom, the energy along [120] less that along c is made of −0.51 from spin–orbit coupling in second variation with smearing, −0.02 from removing the smearing and −0.01 from the dipolar fields between the atoms (without a sample's shape). Half the change in each element's spin–orbit energy is Hf −0.44, V +0.03, Fe −0.09. That splits what two elements cause together equally between them, and would add up to the first part if second order were exact.", "Orbital moments are means over a site's atoms, projected on orthogonalised (Löwdin) atomic orbitals, in second variation, and positive where parallel to the atom's spin.", "The dipolar part is summed over the spin density of the run without spin–orbit coupling. It leaves out each atom's field on itself, taking an atom to be all the points that lie nearest to it.", "In its projected form, r²SCAN sees the spin density only along the direction that is being tested, so a tilt of the spins away from that direction has no exchange field. Symmetry lets the spins cant when they lie along some of these directions. The projected form leaves out the energy of that canting, which can exceed the whole anisotropy, and reverse its sign.", "The finest k-mesh has 864 points. The directions' energies are summed on it by tetrahedra, which have no smearing but converge more slowly with the k-mesh. The density, the spin and orbital moments and the elements' shares have a Gaussian smearing of 0.1 eV. The PAW data and the cutoff, of 561 eV, are the defaults of the DFT code.", "The remaining notes are on the crystal's structure and ground state.", "The crystal lies 7 meV per atom above another structure of this formula, one built by analogy with a form of Zr₂V₃Fe, in space group R-3m.", "The magnetic order is undecided, since the lowest states are too close to rank with confidence.", "In its magnetic order, a distortion strains the crystal by up to 0.3%, which is averaged out in the structure that is given."]}, "run_times": {"this_property": ["r²SCAN single point (24 atoms, 108 k-points, spin-polarised): 58 s on 16 vCPUs (Intel Xeon).", "NumPy and SciPy, dipolar sum over the spin density: 9 s on 16 vCPUs (Intel Xeon).", "r²SCAN single point with force-theorem magnetic anisotropy, continued from the converged state (24 atoms, 108 k-points, 864-point k-mesh for the non-self-consistent bands, spin-polarised): 9.8 min on 16 vCPUs (Intel Xeon).", "Together these used 2.9 vCPU-hours."]}}